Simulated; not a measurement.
{"formula": "Nd[B(OH)4](SO4)·2H2O", "space_group": "P2_1/m", "property": "band gap", "method": {"name": "HSE06, without phonons or spin–orbit coupling", "program": "our DFT code"}, "notes": ["HSE06's band edges were sought on its k-mesh, at points where the ground state's bands lie at or near their edges, and where its own levels pointed to a narrower gap. So a place that symmetry doesn't fix is usually taken from those bands, and is only rough.", "Real 4f levels can lie within the gap, and absorb light below it.", "Coordinates of k are in the reciprocal axes of the conventional cell.", "The remaining notes are on the crystal's structure and ground state.", "Nd is calculated as trivalent, with its 4f electrons held in the core, so their moment and levels are left out. Its PAW file is pslibrary's, regenerated with an added f projector that was set by agreement with VASP."], "values": {"band_gap_eV": 7.44, "gap_type": "indirect", "valence_top_at": "near k = (0.24, 0.01, 0.43)", "conduction_bottom_at": "Γ", "least_direct_gap_eV": 7.54, "least_direct_gap_at": "Γ"}, "structure": {"cell": {"a": 6.231, "b": 9.301, "c": 6.742, "beta": 92.68}, "sites": [["Nd", "2e", 0.1816, 0.25, 0.2672], ["H", "2e", 0.725, 0.25, 0.9575], ["H", "2e", 0.764, 0.25, 0.5447], ["H", "4f", 0.031, 0.0497, 0.721], ["H", "4f", 0.121, 0.5663, 0.1024], ["H", "4f", 0.415, 0.54, 0.6969], ["B", "2e", 0.6766, 0.25, 0.2498], ["S", "2e", 0.3336, 0.25, 0.7234], ["O", "2e", 0.2287, 0.25, 0.9137], ["O", "2e", 0.5676, 0.25, 0.748], ["O", "2e", 0.8169, 0.25, 0.0794], ["O", "2e", 0.8334, 0.25, 0.4186], ["O", "4f", 0.0906, 0.5059, 0.2148], ["O", "4f", 0.2583, 0.1222, 0.6039], ["O", "4f", 0.4735, 0.6283, 0.7536]], "relaxed_in": "r²SCAN+rVV10", "starting_structure": "a calculated one from the Open Quantum Materials Database"}, "ground_state": {"method": "r²SCAN+rVV10", "program": "our DFT code", "energy_above_hull_meV_per_atom": 4, "band_gap_eV": 6.07, "magnetic_order_without_4f_moments": "none"}, "notes_on_the_results": {"on_the_method": {"known_error": "In our tests on 19 crystals other than halides to which it gave over 6 eV, HSE06 missed the measured gap, mostly an edge of absorption, by 0.65 eV on average, and was usually too narrow."}}, "run_times": {"this_property": ["Our DFT code, HSE06 single point with band energies (42 atoms, 20 k-points, bands at 7 k-points): 6.2 min on 16 vCPUs (Intel Xeon)."]}}